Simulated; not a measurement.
{"formula": "C14H10O2", "space_group": "P-1", "property": "spin–orbit splittings at the band edges", "method": {"name": "r²SCAN with spin–orbit coupling", "program": "dft", "known_error": "In our tests on 11 semiconductors with no atom heavier than tellurium, r²SCAN's split-off energies were typically 5% under the measured ones (in Carrier and Wei, arXiv:cond-mat/0403409), while its gaps are usually too narrow, and its spin splittings have had only one test against measurement (Sakano et al., arXiv:1205.3005)."}, "notes": ["The bands, and so the gap, were made self-consistent with spin–orbit coupling, with no atom moved.", "The crystal has an inversion, which with time reversal keeps every level twofold, so no band's spins are split.", "Coordinates of k are in the reciprocal axes of the conventional cell.", "The remaining notes are on the crystal's structure and ground state.", "In a crystal of molecules, the gap in r²SCAN+rVV10 was typically 35 to 45% narrower than by G₀W₀ in our tests."], "values": {"r²SCAN_gap_without_the_coupling_eV": 2.65, "r²SCAN_gap_with_the_coupling_eV": 2.65, "valence_top_at": "zone-boundary point k = (0, 0.5, −0.5)", "conduction_bottom_at": "zone-boundary point k = (0, 0.5, −0.5)", "valence_spin_splitting_meV": 0, "valence_spin_splitting_coefficient_α_eV_Å": 0, "conduction_spin_splitting_meV": 0, "conduction_spin_splitting_coefficient_α_eV_Å": 0}, "structure": {"cell": {"a": 8.108, "b": 8.16, "c": 8.572, "alpha": 93.87, "beta": 116.84, "gamma": 103.92}, "sites": [["C", "2i", 0.1436, 0.2906, 0.1839], ["C", "2i", 0.1727, 0.3577, 0.0516], ["C", "2i", 0.189, 0.1399, 0.2259], ["C", "2i", 0.2042, 0.904, 0.5683], ["C", "2i", 0.2193, 0.9454, 0.4192], ["C", "2i", 0.2457, 0.277, 0.9576], ["C", "2i", 0.2563, 0.7633, 0.6328], ["C", "2i", 0.257, 0.0533, 0.1325], ["C", "2i", 0.2794, 0.3576, 0.8183], ["C", "2i", 0.2857, 0.1251, -0.0007], ["C", "2i", 0.2856, 0.8474, 0.3331], ["C", "2i", 0.3013, 0.8939, 0.1772], ["C", "2i", 0.3233, 0.6633, 0.549], ["C", "2i", 0.3382, 0.7059, 0.4018], ["H", "2i", 0.0895, 0.3538, 0.2578], ["H", "2i", 0.1444, 0.4786, 0.0221], ["H", "2i", 0.1422, 0.3371, 0.6958], ["H", "2i", 0.1527, 0.9833, 0.6311], ["H", "2i", 0.2496, 0.7341, 0.7519], ["H", "2i", 0.3476, 0.0612, 0.9341], ["H", "2i", 0.3739, 0.3043, 0.7859], ["H", "2i", 0.3469, 0.4969, 0.8663], ["H", "2i", 0.3666, 0.5547, 0.6018], ["H", "2i", 0.3919, 0.6323, 0.3357], ["O", "2i", 0.1664, 0.0856, 0.3638], ["O", "2i", 0.3487, 0.8057, 0.0915]], "relaxed_in": "r²SCAN+rVV10", "starting_structure": "a measured one from the Crystallography Open Database"}, "ground_state": {"method": "r²SCAN+rVV10", "program": "dft", "energy_above_hull_meV_per_atom": 187, "magnetic_order": "none"}, "notes_on_the_results": {"notes": ["Without the coupling, neither edge is a threefold level that lies clear of the other bands, so no split-off energy is given.", "The remaining notes are on the crystal's structure and ground state.", "Its volume ends 7% smaller than in the measured structure from which it began. The calculation leaves out thermal and zero-point expansion."]}, "run_times": {"this_property": ["r²SCAN single point, 2 runs (52 atoms): 5 s (3×3×3 k-mesh) and 13 s (96 k-points) on 16 vCPUs (AMD EPYC).", "r²SCAN single point with band energies, 3 runs (52 atoms, 3×3×3 k-mesh): from 12 s (bands at 24 k-points) to 24 s (bands at 45 k-points) on 16 vCPUs, summing to 53 s.", "r²SCAN+SOC single point with band energies (52 atoms, 3×3×3 k-mesh, with a search for the band edges over many further k-points): 22 s on 16 vCPUs (AMD EPYC).", "Together these used 25 vCPU-minutes."]}}